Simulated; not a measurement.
{"formula": "Rb2PdSe2", "space_group": "Immm", "property": "electronic permittivity and Born charges", "method": {"name": "HSE06 perturbation theory, with the ions held, on the structure from r²SCAN+rVV10", "program": "dft", "known_error": "In our tests of HSE06 on 19 crystals without moments, the electronic permittivity was typically 2% from the measured one, and at worst 35% too low."}, "notes": ["The indices and the reflectance, at normal incidence, hold well below the gap and above the vibrations, and the polarisability is by Clausius and Mossotti's relation. A single permittivity is a mean over directions, and the single index and the reflectance follow from the mean electronic permittivity. The principal indices are listed lowest first, and the birefringence is their spread.", "Tensors have x along a and y in the plane of a and b, and a Born tensor is that of the atom at its site's listed position, with a row for each direction of the field.", "The structure's stability wasn't tested in HSE06.", "The remaining notes are on the crystal's structure and ground state.", "The gap in r²SCAN+rVV10 is typically 20 to 30% too narrow, by our tests."], "caution": "Some of these results are doubtful; see the notes after them.", "values": {"electronic_permittivity": 5.51, "refractive_index": 2.35, "principal_refractive_indices": [1.884, 2.204, 2.85], "birefringence": 0.966, "reflectance_below_the_gap": 0.162, "electronic_polarisability_Å3_per_formula_unit": 20.7, "electronic_permittivity_tensor": [[8.12, 0, 0], [0, 4.86, 0], [0, 0, 3.55]], "born_charges_e": [{"site": "Rb", "mean": 1.23, "tensor": [[1.03, 0, 0], [0, 1.27, 0], [0, 0, 1.4]]}, {"site": "Pd", "mean": 0.71, "tensor": [[2.79, 0, 0], [0, 0.07, 0], [0, 0, -0.74]]}, {"site": "Se", "mean": -1.59, "tensor": [[-2.42, 0, 0], [0, -1.31, 0], [0, 0, -1.03]]}]}, "structure": {"cell": {"a": 3.786, "b": 7.589, "c": 10.032}, "sites": [["Rb", "4i", 0, 0, 0.3054], ["Pd", "2b", 0, 0.5, 0.5], ["Se", "4g", 0, 0.2147, 0]], "relaxed_in": "r²SCAN+rVV10", "starting_structure": "a calculated one from the Materials Project"}, "ground_state": {"method": "r²SCAN+rVV10", "program": "dft", "energy_above_hull_meV_per_atom": 0, "magnetic_order": "none"}, "notes_on_the_results": {"notes": ["Those differ slightly, which adds to the error of any difference between the runs, and can by itself fail a check.", "The field's first k-mesh was too coarse, so HSE06's response is from a finer one.", "Where the gap without exact exchange is narrow or closed, as it is here, HSE06's electronic permittivity can be far off.", "The remaining notes are on the crystal's structure and ground state.", "Learned potentials relaxed some other structures of this formula and put them higher, and DFT didn't calculate them, so one may still be lower."]}, "run_times": {"this_property": ["HSE06 single point (5 atoms, 45 k-points): 11 s on 16 vCPUs (AMD EPYC).", "HSE06 DFPT permittivity and Born charges with their ground state (5 atoms, 45 k-points): 12 min on 16 vCPUs (AMD EPYC).", "r²SCAN DFPT permittivity and Born charges with their ground state (5 atoms, 45 k-points): 73 s on 4 vCPUs (AMD EPYC).", "r²SCAN DFPT permittivity and Born charges with their ground state (5 atoms, 135 k-points, further k-points of its own for the field's response): 20 s on 16 vCPUs (AMD EPYC).", "HSE06 DFPT permittivity and Born charges with their ground state (5 atoms, 135 k-points, further k-points of its own for the field's response): 95 s on 32 vCPUs (AMD EPYC).", "Together these used 4.3 vCPU-hours."]}}